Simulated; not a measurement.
{"formula": "Zr3SnO8", "space_group": "I-42m", "property": "dielectric response", "method": {"name": "r²SCAN perturbation theory, at 0 K", "program": "dft", "known_error": "In our tests against measurements, in r²SCAN, electronic permittivities under 5, in transition metals' compounds, were typically 10% off (4 crystals), and static ones over 40 were from 6 to 130% too high, the largest worst (8, mostly measured at room temperature)."}, "notes": ["The indices and the reflectance, at normal incidence, hold well below the gap and above the vibrations, and the polarisability is by Clausius and Mossotti's relation. A single permittivity is a mean over directions, and the single index and the reflectance follow from the mean electronic permittivity. The principal indices are listed lowest first, and the birefringence is their spread.", "Tensors have x along a and y in the plane of a and b, and a Born tensor is that of the atom at its site's listed position, with a row for each direction of the field. An element's sites are numbered in the structure's order.", "The listed frequencies are harmonic, at Γ and transverse, with each degenerate set given once. Stability away from Γ wasn't calculated.", "The values leave out spin–orbit coupling.", "The remaining notes are on the crystal's structure and ground state.", "The gap in r²SCAN is typically 20 to 30% too narrow, by our tests."], "caution": "Some of these results are doubtful; see the notes after them.", "structure": {"cell": {"a": 5.094, "c": 10.541}, "sites": [["Zr", "2a", 0, 0, 0], ["Zr", "4d", 0, 0.5, 0.25], ["Sn", "2b", 0, 0, 0.5], ["O", "8i", 0.2197, 0.2197, 0.1557], ["O", "8i", 0.2358, 0.2358, 0.4041]], "relaxed_in": "r²SCAN", "starting_structure": "a calculated one from the Alexandria database"}, "values": {"static_permittivity": 65.3, "electronic_permittivity": 4.94, "ionic_permittivity": 60.4, "refractive_index": 2.22, "principal_refractive_indices": [2.15, 2.257, 2.257], "birefringence": 0.107, "reflectance_below_the_gap": 0.144, "electronic_polarisability_Å3_per_formula_unit": 18.5, "static_permittivity_tensor": [[77.7, 0, 0], [0, 77.7, 0], [0, 0, 40.4]], "electronic_permittivity_tensor": [[5.09, 0, 0], [0, 5.09, 0], [0, 0, 4.62]], "born_charges_e": [{"site": "Zr1", "mean": 5.37, "tensor": [[5.37, 0, 0], [0, 5.37, 0], [0, 0, 5.39]]}, {"site": "Zr2", "mean": 5.41, "tensor": [[5.79, 0.05, 0], [-0.05, 5.79, 0], [0, 0, 4.66]]}, {"site": "Sn", "mean": 4.29, "tensor": [[4.37, 0, 0], [0, 4.37, 0], [0, 0, 4.12]]}, {"site": "O1", "mean": -2.72, "tensor": [[-2.86, 0.86, -0.36], [0.86, -2.85, -0.36], [-0.29, -0.29, -2.45]]}, {"site": "O2", "mean": -2.4, "tensor": [[-2.47, -0.4, -0.15], [-0.4, -2.47, -0.15], [-0.11, -0.11, -2.26]]}], "infrared_active_frequencies_cm-1": [45, 83, 143, 237, 245, 251, 295, 393, 395, 415, 471, 521, 562, 677, 702], "permittivity_that_each_adds": [7.67, 42.4, 0.89, 1.2, 2.27, 0.2, 0.2, 1.77, 0.03, 2.08, 0.05, 1.59, 0.02, 0.0, 0.02], "other_optical_frequencies_cm-1": [121, 151, 237, 303, 307, 580, 631, 697, 717], "highest_polar_longitudinal_frequency_cm-1": 746}, "ground_state": {"method": "r²SCAN", "program": "dft", "energy_above_hull_meV_per_atom": 54, "magnetic_order": "none"}, "notes_on_the_results": {"notes": ["Of the 60.4 that the ions add to the mean permittivity, 42.4 comes from the vibration at 83 cm⁻¹ (kinetic energy 84% O and 12% Sn) and 7.67 from that at 45 cm⁻¹ (49% Sn, 35% O and 15% Zr). The polar vibrations' mean frequency, weighted by what each adds and taken over inverse squares, is 77 cm⁻¹.", "The lowest optical vibration's kinetic energy is 49% Sn, 35% O and 15% Zr, and the highest one's 100% O.", "In this method a strain lowers the structure's energy, so it is mechanically unstable, and these values are for it undistorted."]}, "run_times": {"this_property": ["r²SCAN DFPT Γ-point phonons, permittivity and Born charges with their ground state (12 atoms, 75 k-points, further k-points of its own for the field's response): 24 s on 16 vCPUs (AMD EPYC)."]}}